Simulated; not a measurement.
{"formula": "Hf4AuSi4", "space_group": "C2/m", "property": "Mössbauer parameters", "of": {"nucleus": "197Au"}, "method": {"name": "r²SCAN", "program": "our DFT code", "known_error": "Those of linear gold(I) were 11 to 38% too small, and those of square-planar gold(III) up to 1.9 mm/s off, most of all where the measured one is near zero."}, "notes": ["Spin–orbit coupling is left out, which can move the gradients at and beside Hf and Au. In our tests it moved some heavy elements' by next to nothing, and Bi's in Bi₂Se₃ by over half.", "Where the asymmetry is near 1, the signs and Vzz's axis say little.", "The line was fitted to shifts from −1.47 to +2.45 mm/s, so one outside that range may be further off."], "values": {"sites": {"Au": {"isomer_shift_mm_per_s": null, "quadrupole_splitting_mm_per_s": -1.21, "Vzz_1e21_V_per_m2": -10.2, "asymmetry": 0.88, "Vzz_axis": "at 89° to its shortest bond (to Si)"}}}, "structure": {"cell": {"a": 9.756, "b": 3.799, "c": 8.813, "beta": 110.73}, "sites": [["Hf", "4i", 0.1072, 0, 0.3836], ["Hf", "4i", 0.2463, 0, 0.8376], ["Au", "2a", 0, 0, 0], ["Si", "4i", 0.3833, 0, 0.3887], ["Si", "4i", 0.4579, 0, 0.1606]], "relaxed_in": "r²SCAN", "starting_structure": "a guess, made by putting other elements into another crystal's structure, and relaxing or resizing it with learned potentials"}, "ground_state": {"method": "r²SCAN", "program": "our DFT code", "energy_above_hull_meV_per_atom": 12, "magnetic_order": "none"}, "repeats": [{"of": "a Mössbauer calculation", "report": ["Where the record gives no value, any figure that this repeat has for it isn't a value either.", "Mössbauer parameters of ¹⁹⁷Au, by VASP in r²SCAN, for the crystal at rest and without moments. Every atom is held where it was in our DFT code's calculation of the quadrupole splitting.", "Au: quadrupole splitting +0.94 mm/s, from Vzz = +8.42 at 50° to its shortest bond (to Si) and η = 0.57.", "The isomer shift isn't repeated, since VASP gives no density at a nucleus.", "Vzz is in 10²¹ V/m², and the splitting is for Q = +547 mb.", "Spin–orbit coupling is left out, which can move the gradients at and beside Hf and Au.", "The number of sites follows from the structure, which the repeat holds, so it isn't checked.", "In our repeats of about 150 crystals, VASP's gradients of over 10²¹ V/m² at Os to Hg differed in size from those of our DFT code by a median 19%, and were the larger four times in five."]}], "notes_on_the_results": {"notes": ["The parameters are for atoms at rest. Velocities are for the γ ray of 77.3 keV. The splitting has the sign of eQVzz, for the ground level's tabulated quadrupole moment Q of +547 mb (Stone, IAEA, INDC(NDS)-0833, 2021).", "At Au the isomer shift comes out as +3.02 mm/s.", "By Löwdin's projections in our DFT code, Au's d orbitals hold 9.47 electrons, and dxy + dx²−y² − (dxz + dyz)/2 − dz² is −0.08, with z along the axis of Vzz. These counts move charge from anions to cations, so they compare only between sites with like neighbours, and to about 0.03 electron. A positive imbalance makes Vzz more positive, but uneven p orbitals, which aren't counted, often outweigh it.", "The isomer shift is against a source in Pt, from the density at the nucleus by a straight line that is fitted to the measured shifts of 12 sites. It misses those by nearly a fifth of their range, so the shift isn't given as a value."]}, "run_times": {"this_property": ["Our DFT code, r²SCAN single point with electric field gradients (9 atoms, 2,904 k-points): 62 s on 16 vCPUs (Intel Xeon).", "Our DFT code, r²SCAN single point with electric field gradients on a coarser k-mesh as a check (9 atoms, 1,296 k-points): 65 s on 4 vCPUs (Intel Xeon).", "Our DFT code, r²SCAN single point (9 atoms, 675 k-points): 18 s on 16 vCPUs (AMD EPYC).", "Together these used 26 vCPU-minutes."]}}